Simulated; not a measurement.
{"formula": "CsYbAlSe3", "space_group": "Cmcm", "property": "orbital make-up of the electronic states", "method": {"name": "r²SCAN+rVV10, with Löwdin's projections of the states", "program": "our DFT code", "known_error": "In our tests on 61 crystals, our DFT code and VASP agreed within 0.05 eV on a centre and 1 point on a share nine times in ten, but another choice of orbitals often changes a share by 10 to 60% of itself, and typically moves a centre by 0.1 eV, or by 0.3 for an early metal's d and 0.7 for a metal's p."}, "notes": ["Our DFT code projects the states on free atoms' orbitals, made orthogonal by Löwdin's method, and our own script averages over energy, so counts and shares are approximate.", "A shell's centre is the mean energy of the middle 80% of its filled states, over all its element's atoms, and its marks are the means around their 10% and 90% points. Its count includes its share of the bonds, so a formally empty shell has one too.", "Energies are from the Fermi level, and states are counted down to −12 eV, or −17 for Cs 5p, Yb 5d, Al 3p and Se 4p. A shell may have gaps between its marks, so its centre is a mean and needn't be a level. Weight in a distant band can pull a mark far out, and the centre too.", "Densities of states are of both spins, and are converged to about 5%, except beside narrow peaks and in dips. Those at the Fermi level are averaged over about 0.1 eV, so beside a steep edge they take in its tail.", "The empty d shell of Cs isn't projected on, though those of Ca, Sr and Ba are. So the other atoms' figures take in part of that weight, and can read up to about a fifth higher than they would beside one of those three.", "The rest of the states lies in shells that aren't named, such as most elements' outer s, or in no orbital, as between the atoms. Most metals' empty p shells aren't projected on, so their neighbours' counts and shares take in part of that weight.", "The d shell of Yb is wide enough to take in part of the neighbours' states, so its weight in the filled states and at the Fermi level can be too high.", "These states are calculated without spin–orbit coupling, which would split Cs 5p, Se 4p and Yb 4f.", "The remaining notes are on the crystal's structure and ground state.", "r²SCAN binds trivalent Yb too weakly, by about 0.6 eV for each Yb atom beyond its usual error, and divalent YbCl₂ by 0.4, in our tests against measurement."], "caution": "The crystal's structure or ground state is in some doubt; see the notes after the results.", "values": {"filled_shells": {"Cs 5p": {"electrons_per_atom": 6.0, "centre_eV": -10.37, "lower_mark_eV": -10.7, "upper_mark_eV": -10.1}, "Yb 5d": {"electrons_per_atom": 1.6, "centre_eV": null, "lower_mark_eV": null, "upper_mark_eV": -3.3}, "Yb 4f": {"electrons_per_atom": 13.9, "centre_eV": -0.16, "lower_mark_eV": -0.3, "upper_mark_eV": -0.1}, "Al 3p": {"electrons_per_atom": 1.7, "centre_eV": null, "lower_mark_eV": null, "upper_mark_eV": -4.1}, "Se 4p": {"electrons_per_atom": 4.7, "centre_eV": -4.23, "lower_mark_eV": -6.3, "upper_mark_eV": -3.0}}, "states_at_the_fermi_level_per_eV_per_atom": null, "mean_states_per_eV_per_atom_in_ranges_from_the_fermi_level": {"−1.5 to 0 eV": 1.56, "−0.3 to 0 eV": 7.53, "0 to 0.3 eV": null, "0 to 1.5 eV": 0.22}, "shares_at_the_fermi_level_percent": {"Yb 4f": 97, "Se 4p": 1, "the rest": 1}, "states_at_the_fermi_level_per_eV_per_atom_of_its_element": null}, "structure": {"cell": {"a": 4.11, "b": 15.963, "c": 11.085}, "sites": [["Cs", "4c", 0, 0.2637, 0.25], ["Yb", "4a", 0, 0, 0], ["Al", "4c", 0, 0.5437, 0.25], ["Se", "4c", 0, 0.9512, 0.25], ["Se", "8f", 0, 0.3797, 0.5689]], "relaxed_in": "r²SCAN+rVV10", "starting_structure": "a calculated one from the Open Quantum Materials Database"}, "ground_state": {"method": "r²SCAN+rVV10", "program": "our DFT code", "energy_above_hull_meV_per_atom": 63, "magnetic_order": "none"}, "notes_on_the_results": {"notes": ["Part of Yb 5d lies far down, among the s bands, which pull its lower mark down to −14.6 eV, and can pull its centre too, which comes out at −6.86 eV, so neither is given as a value.", "Part of Al 3p lies far down, among the s bands, which pull its lower mark down to −14.7 eV, and can pull its centre too, which comes out at −7.59 eV, so neither is given as a value.", "No value is given for the states at the Fermi level, since the states vary too steeply with energy there for an average to describe them.", "No value is given for the mean density of states from 0 to 0.3 eV, since the k-mesh may be too coarse for it.", "Within 1.5 eV of the Fermi level the density of states, per eV and atom and averaged over about 0.1 eV, is highest (9.41) at −0.15 eV. It stays above half of that from −0.28 to −0.03 eV. Unaveraged, it is under 0.002, as in a gap or a very light band, from about −2.57 to −0.47 eV.", "The remaining notes are on the crystal's structure and ground state.", "r²SCAN puts ytterbium's filled 4f states too high, which often closes a gap. In that functional the crystal's electrons nearly fill whole bands, so the real one may well be a semiconductor."]}, "run_times": {"this_property": ["Our DFT code, r²SCAN+rVV10 single point with density of states (12 atoms, 324 k-points, 1,734-point k-mesh for the density of states): 1.7 min on 16 vCPUs (Intel Xeon)."]}}